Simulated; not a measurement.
{"formula": "In2SnTe4", "space_group": "P-42m", "property": "electric field gradients and quadrupole couplings", "method": {"name": "r²SCAN+rVV10", "program": "dft", "known_error": "In our tests on 74 crystals, 83 quadrupole couplings of various elements lay typically 10% from the measured ones, and within 25% four times in five, though small ones can be far off."}, "notes": ["The gradients are for atoms at rest. Vzz is the tensor's principal value of largest size. A coupling is the size of eQVzz/h, for the isotope's tabulated quadrupole moment Q (Stone, IAEA, INDC(NDS)-0833, 2021).", "Spin–orbit coupling is left out, which can move the gradients at and beside In, Sn and Te. In our tests it moved some heavy elements' by next to nothing, and Bi's in Bi₂Se₃ by over half.", "The remaining notes are on the crystal's structure and ground state.", "With spin–orbit coupling a gap in r²SCAN+rVV10 is usually too narrow, so it needn't be nearer the real one than the gap without."], "caution": "The crystal's structure or ground state is in some doubt; see the notes after the results.", "structure": {"cell": {"a": 6.253, "c": 7.058}, "sites": [["In", "2e", 0.5, 0, 0], ["Sn", "1b", 0.5, 0.5, 0.5], ["Te", "4n", 0.2194, 0.2194, 0.2449]], "relaxed_in": "r²SCAN+rVV10", "starting_structure": "a calculated one from the Alexandria database"}, "values": {"sites": {"In": {"Vzz_1e21_V_per_m2": 3.46, "asymmetry": 0.72, "Vzz_axis": "at right angles to c", "isotope": "115In", "quadrupole_coupling_size_MHz": 64.7, "highest_NQR_line_MHz": 10.3}, "Sn": {"Vzz_1e21_V_per_m2": -2.67, "asymmetry": 0.0}, "Te": {"Vzz_1e21_V_per_m2": -27.3, "asymmetry": 0.4}}}, "ground_state": {"method": "r²SCAN+rVV10", "program": "dft", "energy_above_hull_meV_per_atom": 130, "magnetic_order": "none"}, "notes_on_the_results": {"notes": ["By Löwdin's projections, In's p orbital along the axis of Vzz holds 0.56 electrons, and the two across it 0.59 each on average. These counts move charge from anions to cations, so they compare only between sites with like neighbours, and to about 0.03 electron. In our tests an imbalance of under 0.2 electron followed the gradient poorly.", "The remaining notes are on the crystal's structure and ground state.", "In r²SCAN+rVV10, a gap as narrow as this crystal's is often half the real one, or less.", "Spin–orbit coupling takes the ground state's density of states at the Fermi level from 0.00 to 0.04 per eV per atom."]}, "run_times": {"this_property": ["r²SCAN+rVV10 single point with electric field gradients (7 atoms, 150 k-points): 24 s on 4 vCPUs (Intel Xeon).", "r²SCAN+rVV10 single point (7 atoms, 150 k-points): 22 s on 4 vCPUs (AMD EPYC).", "Together these used 3.1 vCPU-minutes."]}}